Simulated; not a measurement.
{"formula": "Ag2HgSiTe2Se2", "space_group": "C2", "property": "large polarons", "method": {"name": "r²SCAN+rVV10, by Fröhlich's model and Feynman's solution of it, from the band masses, the Born charges and the vibrations at Γ, with the response to a field in r²SCAN", "program": "dft", "known_error": "In our tests on six simple semiconductors and halides, the electrons' coupling lay within 20% of the value that follows from measurements in five (listed by Devreese, arXiv:cond-mat/0004497) and was half of it in CuCl (whose measured phonon we took from memory), and holes, edges of d or f bands and compounds of Pb, Bi or Po weren't tested."}, "notes": ["Spin–orbit coupling is left out. Where an edge is made of the levels of Hg or Te or Se, other than s levels, it can change that carrier's mass severalfold, and the other values change with the mass.", "Masses are in electron masses, at the polar phonons' energy from each band edge, and α is the Fröhlich coupling. The model leaves out short-range forces, which can trap a carrier whatever its α.", "Here k is in the reciprocal vectors of the cell that is given.", "The remaining notes are on the crystal's structure and ground state.", "r²SCAN+rVV10 puts Cu's and Ag's filled d levels too high, so such a compound's gap is typically 0.6 to 1.1 eV too narrow, and can close.", "With spin–orbit coupling a gap in r²SCAN+rVV10 is usually too narrow, so it needn't be nearer the real one than the gap without."], "caution": "Some of these results are doubtful; see the notes after them.", "values": {"electron_frohlich_coupling": null, "electron_polaron_binding_meV": null, "electron_polaron_mass_m_e": null, "hole_frohlich_coupling": null, "hole_polaron_binding_meV": null, "hole_polaron_mass_m_e": null, "mean_longitudinal_polar_phonon_meV": null}, "structure": {"cell": {"a": 13.377, "b": 6.056, "c": 6.024, "beta": 115.11}, "sites": [["Ag", "4c", 0.2454, 0, 0.292], ["Hg", "2a", 0, 0.609, 0], ["Si", "2b", 0, 0.0854, 0.5], ["Te", "4c", 0.1346, 0.8299, 0.8264], ["Se", "4c", 0.1062, 0.2772, 0.3553]], "relaxed_in": "r²SCAN+rVV10", "starting_structure": "a calculated one from the Open Quantum Materials Database"}, "ground_state": {"method": "r²SCAN+rVV10", "program": "dft", "energy_above_hull_meV_per_atom": 67, "magnetic_order": "none"}, "notes_on_the_results": {"notes": ["A polar vibration is so soft that the coupling depends on small errors in the forces. The lowest polar one lies at 20 cm⁻¹, and its kinetic energy is 50% Hg, 25% Ag and 19% Te. Adding (2.5 meV)² to the square of each vibration's energy changes the coupling by more than our limit of 8%.", "ε∞ is 9.89 and ε₀ is 16.0, and 1/ε∞ − 1/ε₀, as a mean over directions, is 0.0379. The longitudinal polar modes that screen most lie between 3 and 45 meV. One mean stands for them only roughly. Of all this, only ε∞ counts as a value.", "Electrons, at Γ: the conductivity mass is 0.13, and α uses ⟨√m⟩² = 0.13. Summed over the polar modes, α is 0.54, and with a mean phonon of 11 meV the length √(ħ/2mω) is 52.0 Å. The polaron is bound by 5.8 meV, and its mass is 0.14. None of these numbers for the electrons counts as a value, since they rest on that soft vibration.", "Holes, at Γ: the conductivity mass is 0.28, and α uses ⟨√m⟩² = 0.42. Summed over the polar modes, α is 0.91, and with a mean phonon of 11 meV the length √(ħ/2mω) is 28.2 Å. The polaron is bound by 10.5 meV, and its mass is 0.36. With the band's anisotropy, the coupling is taken to add to the polaron's mass as α = 1.43 would in a round band. By direction and band, the masses run from about 0.10 to 2.0 or more, so one mass stands for them only roughly. None of these numbers for the holes counts as a value, since they rest on that soft vibration, and since in r²SCAN+rVV10 another valley at a point near k = (0.01, 0.44, 0.5), or a flat stretch of the band, lies within 0.05 eV of their edge, and the model leaves that out.", "The lowest vibration at Γ, at 20 cm⁻¹, is too near zero to tell whether the crystal would distort.", "With so narrow a calculated gap, ε∞ and a light band's mass can be far off, and the polarons' values with them."]}, "run_times": {"this_property": ["r²SCAN+rVV10 finite-difference Γ-point phonons with their ground state (8 atoms, 200 k-points): 11 s on one H100 GPU.", "r²SCAN+rVV10 finite-difference Γ-point phonons with their ground state (8 atoms, 720 k-points): 8.1 min on 16 vCPUs (AMD EPYC).", "r²SCAN DFPT permittivity and Born charges with their ground state (8 atoms, 200 k-points, further k-points of its own for the field's response): 8 s on one H100 GPU.", "r²SCAN+rVV10 single point with band energies (8 atoms, 120 k-points, bands at 105 k-points): 16 s on 16 vCPUs (AMD EPYC).", "r²SCAN+rVV10 single point with band energies, 3 runs (8 atoms, 120 k-points): from 20 s (bands at 17 k-points) to 27 s (bands at 25 k-points) on 4 vCPUs (AMD EPYC), summing to 71 s.", "Together these used 2.3 vCPU-hours and 19 s of an H100."]}}